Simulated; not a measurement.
{"step": "O–H → H on another O, sought towards the channel's middle, in a cell of charge +1", "site": "one of the stack's own O atoms", "place": "0.0 Å into the amorphous HfO₂ from interface 1, amorphous InGaZnO₄ under amorphous HfO₂", "stack": "amorphous HfO₂ on amorphous InGaZnO₄", "series": ["a proton's hop in amorphous HfO₂, towards the channel's middle, in a stack of amorphous HfO₂ on amorphous InGaZnO₄, by its depth at interface 1, amorphous InGaZnO₄ under amorphous HfO₂"], "model": "The clean cell has 260 atoms and is 11.0 × 11.0 Å in the plane. It repeats 14 Å of amorphous InGaZnO₄ and 12 Å of amorphous HfO₂, with no vacuum. The periodic stack has 14 Å of amorphous InGaZnO₄ and 12 Å of amorphous HfO₂, with two abrupt interfaces and no hydrogen. Both glasses were melted and quenched together, with walls to keep their cations from mixing, on the learned potential NEP89, and then annealed on the learned potential PET-MAD, while a restraint kept the layers from polarising along the normal. This one was chosen from 8 that r²SCAN relaxed, by their energies, gaps, built-in fields and odd coordinations. r²SCAN aged it by keeping whichever of 280 local disturbances lowered it, and relaxed its atoms and its period at a fixed area. It is one model of many possible local structures.", "method": "Plane-wave PAW DFT in our DFT code, with waves that fade out about a cutoff of 510 eV and end at 561, the one k-point (¼, ¼, ¼) and 0.01 eV of Gaussian smearing. A model of springs sketched routes for this step, with its possible partners and the sides from which they meet. A learned potential followed those, and proposed 4 routes. The meta-GGA r²SCAN took a single point at each one's top, and relaxed the ends of the lowest 1, with all atoms free in a fixed lattice. It ran a climbing-image nudged elastic band of five inner images on 1 of them. The screened hybrid HSE06 then relaxed that route's ends and band again. The values in the double range-separated hybrid HISS are single points on HSE06's structures. A charge's periodic images are removed by this study's own solution of Komsa and Pasquarello's model for layered dielectrics. A band edge is the bulk's in the same functional, lined up by the potential in its layer. Every functional's start, top and end were solved with a search for lower electronic states. This is one step at one site of one model, and another mechanism can be lower. The energies have no vibrations, tunnelling or temperature.", "known_errors": "Against 10 measured activation energies of H₂'s reaction with dangling bonds and of the H's loss, with zero-point terms, HSE06 was 0.35 eV off on average (16% of their size). That missed our marks, but beat predicting no change between like cases. The others' mean misses were: HISS 0.36 eV (17%), r²SCAN 0.39 eV (18%). At the Si and Ge of a channel, its barriers counted from H₂ in the gas were on average 0.33 eV too low (21%), and its energies to free an H atom 0.48 eV too high (18%). Some of the measured barriers count from H₂ dissolved in the oxide, which could move that first error by 0.1 eV (6%) either way. Those are all in Si, SiGe, SiC or SiO₂, and no other material's, passivant's or step's energy was checked. In 162 cases drawn at random, a wider search from another seed found a top over 0.1 eV lower in r²SCAN for 11, by up to 1.05 eV (65% of its barrier). In 124 cases, VASP's r²SCAN barrier on the same structures differed by 0.01 eV on average (0.9%).", "notes": ["In HSE06 and r²SCAN an atom over 5 Å away moves by over 0.4 Å between the ends, so the energies may include a change in the stack itself."], "conventions": "The reaction energy is the end's less the start's. Each is this route's own local minimum, with the reactants or the products side by side, and their lowest form can lie well under it. Atoms keep their numbers in the clean stack, but for added ones and the site's own H, which follow those, and z runs across the layers. Each near atom is given in one periodic image, so a bond may cross the cell's edge. An IAO charge is an atom's charge in our DFT code's intrinsic atomic orbitals. This thin cell's gap is wider than the bulk's, so it can hold a carrier on atoms that it would leave in a thick layer.", "bonds_in_HSE06": {"broken": ["Zn48–O101", "O113–H261"], "formed": ["Zn48–O132", "O114–H261"]}, "barrier_eV": {"HSE06": 0.37, "HISS": 0.47, "r²SCAN": 0.32}, "reverse_barrier_eV": {"HSE06": 0.31, "HISS": 0.37, "r²SCAN": 0.28}, "reaction_energy_eV": {"HSE06": 0.06, "HISS": 0.1, "r²SCAN": 0.04}, "agreement_of_the_functionals": {"spread_of_the_barrier": "0.15 eV, or 41% of HSE06's barrier", "all_give_the_reaction_energy_one_sign": true}, "paths": {"HSE06": {"distance_along_it_angstrom": [0.0, 0.46, 0.98, 1.32, 1.71, 2.07, 2.42], "uncorrected_energy_eV": [0.0, 0.04, 0.37, 0.14, 0.09, 0.08, 0.06], "lengths_angstrom": {"Zn48–O101": [2.18, 2.19, 2.2, 2.2, 2.28, 2.57, 2.86], "Zn48–O132": [2.89, 2.89, 2.88, 2.88, 2.75, 2.43, 2.2], "O113–H261": [0.98, 0.99, 1.25, 1.66, 1.83, 1.85, 1.87], "O114–H261": [2.03, 1.84, 1.24, 1.01, 0.99, 0.99, 0.99]}}, "r²SCAN": {"distance_along_it_angstrom": [0.0, 0.3, 0.64, 0.98, 1.38, 1.85, 2.26], "uncorrected_energy_eV": [0.0, 0.01, 0.09, 0.32, 0.09, 0.05, 0.04], "lengths_angstrom": {"Zn48–O101": [2.17, 2.18, 2.2, 2.2, 2.21, 2.45, 2.79], "Zn48–O132": [2.89, 2.88, 2.86, 2.86, 2.84, 2.52, 2.23], "O113–H261": [0.98, 0.99, 1.01, 1.25, 1.7, 1.84, 1.87], "O114–H261": [2.0, 1.9, 1.67, 1.25, 1.01, 0.99, 0.99]}}}, "hydrogen's_vibrations_in_r²SCAN": {"moving_atoms_with_all_others_held": ["H261"], "harmonic_modes_per_cm": {"start": [848, 905, 3321], "top": ["1121i", 1334, 1383], "end": [879, 1029, 3167]}, "zero_point_energy_to_add_eV": {"barrier": {"H": -0.146, "D": -0.103}, "reverse_barrier": {"H": -0.146, "D": -0.103}, "reaction_energy": {"H": 0.0, "D": 0.0}}}, "rates": {"about": "Estimates as (kT/h) exp(−barrier/kT), with any zero-point term above, and with no entropy or tunnelling. They are for atoms that already lie as at that end, so the supply of a reactant isn't in them. A barrier under 0.15 eV has none, nor has a path with no top between its ends, or an end that is held or that lies over a dip. The isotope ratio is from the harmonic partition functions of the modes above. An error of 0.1 eV is a factor of 18 at 125 °C, and of 6 at 400 °C.", "forward at 125 °C": {"log10_per_second": {"HSE06": 10.1, "HISS": 8.8, "r²SCAN": 10.7}, "spread_in_decades": 1.9, "rate_over_that_with_D_for_every_moving_H": 3.8}, "forward at 400 °C": {"log10_per_second": {"HSE06": 11.5, "HISS": 10.7, "r²SCAN": 11.8}, "spread_in_decades": 1.1, "rate_over_that_with_D_for_every_moving_H": 2.4}, "reverse at 125 °C": {"log10_per_second": {"HSE06": 10.8, "HISS": 10.1}, "spread_in_decades": 0.7, "rate_over_that_with_D_for_every_moving_H": 3.7}, "reverse at 400 °C": {"log10_per_second": {"HSE06": 11.9, "HISS": 11.5}, "spread_in_decades": 0.4, "rate_over_that_with_D_for_every_moving_H": 2.3}}, "electrons_in_HSE06": {"gap of amorphous InGaZnO₄, eV": 2.62, "start": {"iao_charges": {"H261": 0.38, "O113": -0.85, "O114": -0.98}}, "top": {"iao_charges": {"H261": 0.35, "O113": -0.91, "O114": -0.93}}, "end": {"iao_charges": {"H261": 0.38, "O113": -0.95, "O114": -0.87}}}, "ends_in_HSE06": {"start": [{"atom": "H261", "bonds_angstrom": {"O113": 0.975}}, {"atom": "O113", "bonds_angstrom": {"H261": 0.975, "Zn57": 2.094, "Hf144": 2.244, "Hf178": 2.302}, "bond_angles_degrees": [93.0, 96.3, 104.4, 108.0, 109.2, 136.6]}, {"atom": "O114", "bonds_angstrom": {"Zn51": 1.997, "Hf161": 2.055, "In33": 2.131}, "bond_angles_degrees": [94.8, 107.1, 138.2]}], "end": [{"atom": "H261", "bonds_angstrom": {"O114": 0.985}}, {"atom": "O113", "bonds_angstrom": {"Zn57": 2.021, "Hf144": 2.088, "Hf178": 2.236}, "bond_angles_degrees": [94.6, 96.6, 106.6]}, {"atom": "O114", "bonds_angstrom": {"H261": 0.985, "Zn51": 2.117, "Hf161": 2.23, "In33": 2.26}, "bond_angles_degrees": [93.3, 100.6, 101.4, 104.3, 124.7, 135.8]}]}, "near_atoms_in_HSE06_angstrom": {"start": {"H261": [0.31, 0.26, 0.1], "O114": [-0.97, -1.2, -0.51], "O113": [0.63, 1.12, 0.43], "O137": [-0.31, -0.93, 2.25], "Zn51": [-1.96, 0.0, -1.76], "Zn57": [-0.92, 2.51, 0.2], "O257": [-2.45, 1.25, -0.35], "O259": [2.08, -1.74, -0.52], "In23": [1.93, -0.43, -2.15], "Hf178": [0.47, 0.94, 2.72], "Hf161": [-1.35, -2.31, 1.18], "In33": [-0.34, -2.56, -2.02], "O117": [-1.33, 1.9, 2.15], "Hf144": [2.59, 2.2, 0.54], "O242": [2.37, -0.53, 2.32], "O212": [2.38, 1.76, -1.68], "O91": [3.65, 0.51, -0.05], "O210": [-3.1, -1.05, 1.62], "O209": [-1.38, -1.28, -3.2], "O193": [1.52, 2.61, 2.28], "O213": [-0.52, -3.84, -0.48], "O237": [1.72, 3.92, -0.24], "O132": [4.4, -2.87, -3.14], "Zn48": [4.62, -0.52, -4.82], "O101": [-5.47, 1.16, -5.85]}, "top, those over 0.1 Å from the start": {"H261": [0.0, 0.0, 0.0], "O114": [-0.68, -0.94, -0.44], "O113": [0.59, 1.02, 0.41], "Zn51": [-1.88, 0.12, -1.78], "In23": [1.96, -0.36, -2.03], "In33": [-0.25, -2.45, -1.98], "Hf144": [2.48, 2.17, 0.52], "O213": [-0.65, -3.71, -0.48]}, "end, those over 0.1 Å from the start": {"H261": [-0.26, -0.39, -0.06], "O114": [-0.85, -1.06, -0.48], "O137": [-0.34, -1.04, 2.21], "Zn51": [-1.93, 0.12, -1.86], "O259": [1.99, -1.77, -0.45], "In23": [1.9, -0.25, -1.89], "Hf161": [-1.36, -2.46, 1.18], "In33": [-0.19, -2.53, -2.07], "Hf144": [2.43, 2.26, 0.55], "O212": [2.37, 1.91, -1.69], "O91": [3.49, 0.51, -0.03], "O193": [1.46, 2.63, 2.36], "O213": [-0.64, -3.73, -0.51], "O237": [1.67, 4.05, -0.2], "O132": [4.46, -2.7, -3.24], "Zn48": [4.48, -0.87, -4.46], "O101": [-5.38, 1.3, -5.93]}}, "run_times": ["r²SCAN relaxation in our DFT code (260 atoms): 120 s on 16 vCPUs (AMD EPYC).", "r²SCAN single point with a search for lower states in our DFT code, 4 runs (260 to 261 atoms): 162 to 347 s each on 32 vCPUs (AMD EPYC).", "sketches of the reaction's routes from a model of springs: 6 s on 2 vCPUs (AMD EPYC).", "searches for saddles and their ends with a learned potential, and not DFT (261 atoms): 23 s on one shared H100.", "r²SCAN single point in our DFT code, 4 runs (261 atoms): 86 to 145 s each on 16 vCPUs (AMD EPYC, Intel Xeon).", "r²SCAN relaxation of a reaction's end in our DFT code, 2 runs (261 atoms): 241 to 262 s each on 16 vCPUs (AMD EPYC).", "r²SCAN elastic band in our DFT code (261 atoms): 669 s on 32 vCPUs (AMD EPYC).", "HSE06 relaxation in our DFT code (260 atoms): 395 s on 32 vCPUs (AMD EPYC).", "HSE06 single point with a search for lower states in our DFT code (260 atoms): 70 s on one H100.", "HSE06 relaxation of a reaction's end in our DFT code, 2 runs (261 atoms): 24 to 27 s each on one H200.", "HSE06 elastic band in our DFT code (261 atoms): 127 s on one H200.", "HSE06 single point with a search for lower states in our DFT code, 3 runs (261 atoms): 60 to 65 s each on one H200.", "HISS single point with a search for lower states in our DFT code, 2 runs (260 to 261 atoms): 96 to 98 s each on one H200.", "HISS single point with a search for lower states in our DFT code, 2 runs (261 atoms): 88 to 93 s each on one H100.", "r²SCAN displacements of hydrogen in our DFT code, 3 runs (261 atoms): 283 to 405 s each on 16 vCPUs (AMD EPYC)."]}